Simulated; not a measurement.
{"formula": "Pt3ZnB", "space_group": "C2/m", "property": "orbital make-up of the electronic states", "method": {"name": "r²SCAN, with Löwdin's projections of the states", "program": "our DFT code", "known_error": "In our tests on 61 crystals, our DFT code and VASP agreed within 0.05 eV on a centre and 1 point on a share nine times in ten, but another choice of orbitals often changes a share by 10 to 60% of itself, and typically moves a centre by 0.1 eV, or by 0.3 for an early metal's d and 0.7 for a metal's p."}, "notes": ["Our DFT code projects the states on free atoms' orbitals, made orthogonal by Löwdin's method, and our own script averages over energy, so counts and shares are approximate.", "A shell's centre is the mean energy of the middle 80% of its filled states, over all its element's atoms, and its marks are the means around their 10% and 90% points. Its count includes its share of the bonds, so a formally empty shell has one too.", "In our tests against measurement (in arXiv:1505.05245 and arXiv:2007.11150), r²SCAN put the d states of Zn and Cd 1.6 to 3.2 eV too high.", "Energies are from the Fermi level, and states are counted down to −12 eV, or −17 for Zn 3d and B 2p. A shell may have gaps between its marks, so its centre is a mean and needn't be a level. Weight in a distant band can pull a mark far out, and the centre too.", "Densities of states are of both spins, and are converged to about 5%, except beside narrow peaks and in dips. Those at the Fermi level are averaged over about 0.1 eV, so beside a steep edge they take in its tail.", "The rest of the states lies in shells that aren't named, such as most elements' outer s, or in no orbital, as between the atoms. Most metals' empty p shells aren't projected on, so their neighbours' counts and shares take in part of that weight.", "These states are calculated without spin–orbit coupling, which would split Pt 5d."], "structure": {"cell": {"a": 6.362, "b": 12.058, "c": 3.859, "beta": 107.19}, "sites": [["Pt", "4g", 0, 0.1344, 0], ["Pt", "8j", 0.1668, 0.3528, 0.3359], ["Zn", "4i", 0.3305, 0, 0.1686], ["B", "4h", 0, 0.2123, 0.5]], "relaxed_in": "r²SCAN", "starting_structure": "a calculated one from the Alexandria database"}, "values": {"filled_shells": {"Pt 5d": {"electrons_per_atom": 9.0, "centre_eV": -3.64, "lower_mark_eV": -6.6, "upper_mark_eV": -1.5}, "Zn 3d": {"electrons_per_atom": 10.0, "centre_eV": -7.23, "lower_mark_eV": -7.6, "upper_mark_eV": -6.0}, "B 2p": {"electrons_per_atom": 2.5, "centre_eV": -5.41, "lower_mark_eV": -7.6, "upper_mark_eV": -1.6}}, "states_at_the_fermi_level_per_eV_per_atom": 0.29, "mean_states_per_eV_per_atom_in_ranges_from_the_fermi_level": {"−1.5 to 0 eV": 0.48, "−0.3 to 0 eV": 0.32, "0 to 0.3 eV": 0.27, "0 to 1.5 eV": 0.26}, "shares_at_the_fermi_level_percent": {"Pt 5d": 52, "B 2p": 13, "Zn 3d": 1, "the rest": 34}, "states_at_the_fermi_level_per_eV_per_atom_of_its_element": {"Pt 5d": 0.25, "Zn 3d": 0.013, "B 2p": 0.18}}, "ground_state": {"method": "r²SCAN", "program": "our DFT code", "energy_above_hull_meV_per_atom": 36, "magnetic_order": "none"}, "notes_on_the_results": {"notes": ["Within 1.5 eV of the Fermi level the density of states, per eV and atom and averaged over about 0.1 eV, is highest (0.96) at the lower end of that range. Within 1.5 eV of the Fermi level it is lowest (0.20) at +0.75 eV.", "The remaining notes are on the crystal's structure and ground state.", "The crystal lies 36 meV per atom above another structure of this formula, one from OQMD in space group R-3m."]}, "run_times": {"this_property": ["Our DFT code, r²SCAN single point with density of states (10 atoms, 490 k-points, 2,592-point k-mesh for the density of states): 1.9 min on 16 vCPUs (Intel Xeon)."]}}